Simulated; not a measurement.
{"film": "amorphous In–Ga–Zn oxide (In:Ga:Zn = 2:3:1)", "defect": "none", "method": "Plane-wave PAW DFT in VASP 6.6.1, with the potentials In_d, Ga_d_GW, Zn, O and H, at 450 eV, in a periodic amorphous cell of about 72 metal atoms, made self-consistent at the one k-point (¼, ¼, ¼). Each run begins with a rough one in PBEsol, which in a charged cell gives a BRMIX warning, as it starts from neutral atoms. Every run is a single point at a structure that r²SCAN relaxed in our DFT code, in a cell that a learned potential had quenched. r²SCAN and LAK are meta-GGAs, and HSE06 is a screened hybrid. A shift is a core electron's binding energy, as XPS sees it, less its element's mean in the perfect cell. An initial-state shift has no hole, and is that of the depth of r²SCAN's 1s level, for the metals too. A shift with the hole comes from the cost in total energy of taking an electron from one atom's O 1s, In 3d, Ga 2p or Zn 2p shell and out of the cell, while the valence electrons relax, without spin, and the atoms and the other core electrons are held. That cost less the 1s level's depth is set against its mean over eight O, or two atoms of that metal, drawn at random from the perfect cell, and the difference is added to the initial-state shift. So a cell's drawn atoms of one element have the same mean shift in every method, and the methods' agreement on the metals is partly by construction. The crystals were relaxed in r²SCAN in VASP, and then run likewise. In, Ga and Zn count as bonded to O within 2.65, 2.35 and 2.5 Å, and to H within 2.45, 2.2 and 2.25, and H to O within 1.3.", "film's_making": "The film is modelled by 8 cubic, periodic and stoichiometric cells of 174 atoms, with no surface and no hydrogen of their own. A learned potential cooled each from a melt, at 10 K/ps from 1,900 to 700 K, at no pressure. r²SCAN relaxed the cells to zero pressure, though a cube keeps a shear stress of about 1 GPa, and aged them: it put a vacancy (neutral, and +2) or a proton at each O, or a hydride beside each metal atom, relaxed, undid that and relaxed again, and kept any form that was over 0.04 eV lower with no O–O or metal–metal bond. A wider search can still find lower ones. A sputtered or ALD film isn't made so, and its structure may differ.", "known_errors": "An initial-state shift can have the wrong sign beside a defect: in our first 450 or so defects, r²SCAN's hole added 0.4 to 1.0 eV at a hydroxyl, and took 0.3 to 1.0 eV from a metal with trapped electrons, 0.2 ± 0.1 from a hydride's metal and 0.1 ± 0.2 from an O beside a vacancy. Beside a charged defect that was alone, with no free carriers, the shifts would be roughly 0.2 eV higher for each positive charge and lower for each negative one, which can be 100% of them, and that isn't added. The few drawn atoms leave the zero of the shifts with a hole unsure by about 0.04 eV, or 8% of a shift of 0.5 eV. In five defects' cells, a cutoff of 600 eV or four k-points moved r²SCAN's shifts by at most 0.01 eV, or 2% of their mean size. Between gases, such shifts were within about 5% of those of PySCF with all electrons, though each metal had only two or three gases. No larger cell was tried, and no second code has repeated a film.", "lab_check": "Against hydroxyls' measured O 1s shifts in eight crystalline hydroxides and oxyhydroxides, r²SCAN's were 14% (0.16 eV) off on average, mostly too small, which passes our bar of 25%. LAK's and HSE06's were 12% off. In amorphous InGaZnO₄, ZnGa₂O₄ and ZnAl₂O₄, seven separations of O 1s from a metal's line, less the same in that metal's own oxide, were 92% (0.23 eV) off in r²SCAN, which misses that bar, though the sources themselves scatter by 0.1 to 0.3 eV. The shifts of metal–metal bonds in GaSe and InSe had the right sign and were 33% too small, but are too few for a test. No shift at a vacancy or a hydride was checked.", "series": "XPS shifts: perfect cells of amorphous In–Ga–Zn oxide (In:Ga:Zn = 2:3:1)", "cell": {"name": "cell 1", "atoms": "In24 Ga36 Zn12 O102", "side_Å": 13.03, "film's_density_g/cm³": 5.81}, "atoms": [{"line": "In 3d of atom 4", "neighbours": "O at 2.07, 2.10, 2.13, 2.15, 2.27 and 2.53 Å; nearest metal Zn at 3.10 Å", "initial-state_shift_in_r²SCAN_eV": -0.51, "shift_with_the_hole_eV": {"r²SCAN": -0.49, "LAK": -0.5, "HSE06": -0.5}}, {"line": "In 3d of atom 14", "neighbours": "O at 2.10, 2.11, 2.17, 2.18, 2.22 and 2.49 Å; nearest metal Ga at 2.99 Å", "initial-state_shift_in_r²SCAN_eV": 0.16, "shift_with_the_hole_eV": {"r²SCAN": 0.14, "LAK": 0.15, "HSE06": 0.15}}, {"line": "Ga 2p of atom 28", "neighbours": "O at 1.82, 1.84, 1.85 and 1.90 Å; nearest metal Ga at 3.11 Å", "initial-state_shift_in_r²SCAN_eV": -0.14, "shift_with_the_hole_eV": {"r²SCAN": -0.15, "LAK": -0.17, "HSE06": -0.15}}, {"line": "Ga 2p of atom 37", "neighbours": "O at 1.83, 1.85, 1.86 and 1.90 Å; nearest metal Ga at 2.97 Å", "initial-state_shift_in_r²SCAN_eV": 0.25, "shift_with_the_hole_eV": {"r²SCAN": 0.26, "LAK": 0.28, "HSE06": 0.26}}, {"line": "Zn 2p of atom 69", "neighbours": "O at 1.90, 1.92, 1.96 and 2.09 Å; nearest metal Ga at 2.99 Å", "initial-state_shift_in_r²SCAN_eV": 0.17, "shift_with_the_hole_eV": {"r²SCAN": 0.15, "LAK": 0.14, "HSE06": 0.14}}, {"line": "Zn 2p of atom 70", "neighbours": "O at 1.91, 1.96, 2.03 and 2.07 Å; nearest metal Ga at 2.98 Å", "initial-state_shift_in_r²SCAN_eV": 0.39, "shift_with_the_hole_eV": {"r²SCAN": 0.41, "LAK": 0.42, "HSE06": 0.42}}, {"line": "O 1s of atom 80", "neighbours_(and_how_many_O_each_metal_has)": "Ga at 1.83 Å (4 O), Ga at 1.84 Å (4 O), Zn at 2.06 Å (4 O)", "initial-state_shift_in_r²SCAN_eV": 0.16, "shift_with_the_hole_eV": {"r²SCAN": 0.35, "LAK": 0.37, "HSE06": 0.35}}, {"line": "O 1s of atom 81", "neighbours_(and_how_many_O_each_metal_has)": "Ga at 1.88 Å (5 O), Ga at 1.89 Å (4 O), Zn at 2.10 Å (4 O), Zn at 2.12 Å (6 O)", "initial-state_shift_in_r²SCAN_eV": -0.12, "shift_with_the_hole_eV": {"r²SCAN": -0.09, "LAK": -0.11, "HSE06": -0.09}}, {"line": "O 1s of atom 106", "neighbours_(and_how_many_O_each_metal_has)": "Zn at 1.96 Å (4 O), Zn at 2.02 Å (4 O), In at 2.15 Å (5 O), In at 2.20 Å (5 O)", "initial-state_shift_in_r²SCAN_eV": 0.33, "shift_with_the_hole_eV": {"r²SCAN": 0.09, "LAK": 0.09, "HSE06": 0.09}}, {"line": "O 1s of atom 117", "neighbours_(and_how_many_O_each_metal_has)": "Zn at 1.97 Å (4 O), Zn at 2.05 Å (6 O), In at 2.08 Å (6 O), In at 2.09 Å (5 O)", "initial-state_shift_in_r²SCAN_eV": -0.49, "shift_with_the_hole_eV": {"r²SCAN": -0.54, "LAK": -0.57, "HSE06": -0.56}}, {"line": "O 1s of atom 131", "neighbours_(and_how_many_O_each_metal_has)": "Ga at 1.83 Å (4 O), Ga at 1.84 Å (4 O), Zn at 2.35 Å (5 O), In at 2.37 Å (6 O)", "initial-state_shift_in_r²SCAN_eV": 0.06, "shift_with_the_hole_eV": {"r²SCAN": 0.21, "LAK": 0.23, "HSE06": 0.21}}, {"line": "O 1s of atom 145", "neighbours_(and_how_many_O_each_metal_has)": "Ga at 1.88 Å (5 O), Zn at 1.90 Å (4 O), In at 2.27 Å (5 O), Zn at 2.28 Å (5 O)", "initial-state_shift_in_r²SCAN_eV": 0.04, "shift_with_the_hole_eV": {"r²SCAN": -0.1, "LAK": -0.11, "HSE06": -0.1}}, {"line": "O 1s of atom 161", "neighbours_(and_how_many_O_each_metal_has)": "Ga at 1.83 Å (4 O), Ga at 1.85 Å (4 O), In at 2.19 Å (6 O)", "initial-state_shift_in_r²SCAN_eV": 0.24, "shift_with_the_hole_eV": {"r²SCAN": 0.41, "LAK": 0.44, "HSE06": 0.42}}, {"line": "O 1s of atom 167", "neighbours_(and_how_many_O_each_metal_has)": "Ga at 1.92 Å (5 O), Ga at 1.94 Å (5 O), Zn at 2.03 Å (4 O), In at 2.43 Å (6 O)", "initial-state_shift_in_r²SCAN_eV": 0.09, "shift_with_the_hole_eV": {"r²SCAN": 0.0, "LAK": -0.01, "HSE06": 0.0}}], "initial-state_shifts_of_all_its_atoms_in_r²SCAN_eV": {"In": {"atoms": 24, "standard_deviation": 0.27, "least": -0.51, "most": 0.51, "mean_by_neighbours,_where_three_or_more_have_them": {"the 11 with 5 O": 0.13, "the 12 with 6 O": -0.16}}, "Ga": {"atoms": 36, "standard_deviation": 0.24, "least": -0.55, "most": 0.42, "mean_by_neighbours,_where_three_or_more_have_them": {"the 27 with 4 O": 0.02, "the 9 with 5 O": -0.06}}, "Zn": {"atoms": 12, "standard_deviation": 0.37, "least": -0.87, "most": 0.59, "mean_by_neighbours,_where_three_or_more_have_them": {"the 5 with 4 O": 0.15, "the 6 with 5 O": 0.02}}, "O": {"atoms": 102, "standard_deviation": 0.42, "least": -1.03, "most": 1.22, "mean_by_neighbours,_where_three_or_more_have_them": {"the 5 with Ga2Zn": -0.18, "the 10 with Ga3": 0.52, "the 12 with In2Ga": -0.2, "the 4 with In2Ga2": 0.47, "the 5 with In2GaZn": 0.02, "the 5 with In3": -0.51, "the 5 with In3Zn": -0.36, "the 19 with InGa2": 0.1, "the 6 with InGa2Zn": 0.19, "the 13 with InGaZn": -0.31, "the 3 with InGaZn2": 0.1}}}, "mean_binding_energy_of_O_1s_less_a_metal_line's,_less_the_same_in_its_crystalline_oxide_eV": {"In 3d, against In₂O₃": {"r²SCAN": 0.29, "LAK": 0.3, "HSE06": 0.28}, "Ga 2p, against β-Ga₂O₃": {"r²SCAN": -0.36, "LAK": -0.35, "HSE06": -0.36}, "Zn 2p, against ZnO": {"r²SCAN": -0.1, "LAK": -0.1, "HSE06": -0.06}}, "mean_seconds_for_one_hole_on_16_vCPUs,_with_the_last_two_starting_from_r²SCAN's_orbitals": {"the start in PBEsol": 266, "r²SCAN": 431, "LAK": 573, "HSE06": 2802}, "run_times": ["r²SCAN ground state, with core levels and field gradients, in VASP (174 atoms): 530 s on 16 vCPUs (AMD EPYC).", "single points with a core hole in r²SCAN, then LAK, then HSE06, in VASP, 14 runs (174 atoms): 2,707 to 5,122 s each on 16 vCPUs (AMD EPYC, Intel Xeon).", "LAK ground state, with core levels and field gradients, in VASP (174 atoms): 603 s on 16 vCPUs (AMD EPYC).", "HSE06 ground state, with core levels and field gradients, in VASP (174 atoms): 4,618 s on 16 vCPUs (AMD EPYC)."]}